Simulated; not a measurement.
{"formula": "Zr6ON2", "space_group": "Pnnm", "property": "electric field gradients and quadrupole couplings", "method": {"name": "r²SCAN", "program": "dft", "known_error": "In our tests on 74 crystals, 83 quadrupole couplings of various elements lay typically 10% from the measured ones, and within 25% four times in five, though small ones can be far off."}, "notes": ["The gradients are for atoms at rest. Vzz is the tensor's principal value of largest size. A coupling is the size of eQVzz/h, for the isotope's tabulated quadrupole moment Q (Stone, IAEA, INDC(NDS)-0833, 2021). A site's number counts its element's sites in the structure's order."], "caution": "Some of these results are doubtful; see the notes after them.", "structure": {"cell": {"a": 5.198, "b": 5.662, "c": 9.851}, "sites": [["Zr", "4g", 0.2396, 0.3345, 0], ["Zr", "8h", 0.2515, 0.8352, 0.17], ["O", "2a", 0, 0, 0], ["N", "4f", 0, 0.5, 0.1643]], "relaxed_in": "r²SCAN", "starting_structure": "a calculated one from the Alexandria database"}, "values": {"sites": {"Zr1": {"Vzz_1e21_V_per_m2": 6.2, "asymmetry": 0.17, "isotope": "91Zr", "quadrupole_coupling_size_MHz": 26.4, "highest_NQR_line_MHz": 7.87}, "Zr2": {"Vzz_1e21_V_per_m2": -7.27, "asymmetry": 0.53, "isotope": "91Zr", "quadrupole_coupling_size_MHz": 30.9, "highest_NQR_line_MHz": 8.85}, "O": {"Vzz_1e21_V_per_m2": -0.62, "asymmetry": 0.4, "isotope": "17O", "quadrupole_coupling_size_MHz": 0.386, "highest_NQR_line_MHz": 0.112}, "N": {"Vzz_1e21_V_per_m2": 0.65, "asymmetry": 0.3, "Vzz_axis": "at 72° to its shortest bond (to Zr)", "isotope": "14N", "quadrupole_coupling_size_MHz": 0.321, "highest_NQR_line_MHz": 0.265}}}, "ground_state": {"method": "r²SCAN", "program": "dft", "energy_above_hull_meV_per_atom": 35, "magnetic_order": "none"}, "notes_on_the_results": {"notes": ["By Löwdin's projections, N's p orbital along the axis of Vzz holds 1.39 electrons, and the two across it 1.40 each on average. These counts move charge from anions to cations, so they compare only between sites with like neighbours, and to about 0.03 electron. In our tests an imbalance of under 0.2 electron followed the gradient poorly.", "At Zr1, Zr2 and O, a coarser mesh of k-points may change the gradient by up to a quarter, or by 0.04 × 10²¹ V/m² where it is small."]}, "run_times": {"this_property": ["r²SCAN single point with electric field gradients, 2 runs (18 atoms): 7 s (320 k-points) and 16 s (700 k-points) on 16 vCPUs (AMD EPYC).", "r²SCAN single point (18 atoms, 320 k-points): 16 s on 16 vCPUs (AMD EPYC).", "Together these used 10 vCPU-minutes."]}}